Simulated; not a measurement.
{"formula": "GaAlAs2", "space_group": "P-4m2", "property": "a dopant's or impurity's charge states, levels and formation energy", "of": {"defect": "Mo on Al's site"}, "series": ["Guests on Al's site in GaAlAs2 (P-4m2)", "Mo on Al's site in different crystals"], "results": {"r²SCAN": {"method": {"name": "r²SCAN supercell at one k-point, searched from several starting structures in PBEsol, corrected for its size, and set against HSE06's band edges, with the energies of the states that are stable or nearly so from a larger supercell of 96 atoms at four k-points", "program": "VASP 6.6.1 for the supercells and the alignment of the band edges, and our DFT code for the host's permittivities, gap in HSE06 and competing phases, with our own scripts for the search, the relaxations and the size correction", "known_error": "As it's run here, against 33 measured levels of 4d and 5d metals on a site (21 in Si or Ge), this method was 0.18 eV off on average, or 14% of the gap (35% at worst), and mostly too high, where guessing mid-gap is 26% off. Any that it didn't find in the gap (5) count as at its edge. That passed our mark. The tests of the method as it's run here weren't blind: the calculation, and our rules for which values count, were refined after results on those cases had been seen, though nothing was fitted to them. Formation energies were checked only for 8 interstitial 3d metals in Si, and were 0.43 eV (16%) from measured ones on average, and mostly too low.", "formation_energies": "They are VASP's, all lowered by 0.01 eV, which is our DFT code's difference from it on single points at a charge of +1, each with its own elements. That is because VASP's PAW files here are lighter."}, "values": {"host_band_gap_in_HSE06_eV": 1.85, "stable_charges": [1, 0, -1], "transition_levels": [{"charges": "+1/0", "above_valence_band_eV": 1.03, "below_conduction_band_eV": 0.82}, {"charges": "0/-1", "above_valence_band_eV": 1.56, "below_conduction_band_eV": 0.29}], "formation_energy_with_fermi_level_at_valence_band_top_eV": {"+2": 1.79, "+1": 1.43, "0": 2.46, "-1": 4.02, "-2": 6.41}, "formation_energy_with_fermi_level_in_mid_gap_eV": 2.35, "growth_for_these_energies": {"favours_the_defect": "most", "chemical_potentials_from_elements_at_0_K_eV": {"Mo": -0.36, "Al": -0.99}, "in_equilibrium_with": ["solid Mo₂As₃ from the Materials Project", "solid Mo₅As₄ from the Materials Project", "solid AlAs from the Materials Project"]}, "unpaired_electrons": {"+1": 2, "0": null, "-1": 0}, "capture_of_a_carrier": {"check_of_the_relaxation_energy": {"method": "r²SCAN in VASP, on its own structures, corrected for each cell's size", "in_the_first_supercell_at_one_k_point_eV": 0.07, "in_96_atoms_with_four_k_points_eV": 0.08}, "charge_before": 0, "captures": "hole", "zero_phonon_line_eV": 1.03, "relaxation_energy_eV": 0.07, "mean_phonon_energy_meV": null, "huang_rhys_factor": null, "classical_barrier_to_nonradiative_capture_eV": null, "emission_peak_if_radiative_eV": 0.96, "emission_width_at_300_K_eV": 0.14}}, "bader_charges": {"method": "Bader's partition of r²SCAN's density in our DFT code, on VASP's structures and spins, in units of e. They are usually much smaller than formal charges.", "by_the_cell's_charge": {"+1": {"guest": 0.95, "atom_that_it_replaces": 2.11, "nearest_neighbours": [{"element": "As", "count": 4, "mean_charge": -1.06, "in_the_perfect_crystal": -1.45}]}, "0": {"guest": 0.83, "atom_that_it_replaces": 2.11, "nearest_neighbours": [{"element": "As", "count": 4, "mean_charge": -1.09, "in_the_perfect_crystal": -1.45}]}, "−1": {"guest": 0.7, "atom_that_it_replaces": 2.11, "nearest_neighbours": [{"element": "As", "count": 4, "mean_charge": -1.11, "in_the_perfect_crystal": -1.45}]}}}, "second_code": {"method": "Our DFT code repeated the stable states in r²SCAN as single points on VASP's structures and spins, with its own PAW files and its own energies of the elements. It then searched each for a lower electronic state, with the spin free and the atoms held. The structures, the band edges, any change in a larger supercell and any hydrogen-like estimate are taken from the first calculation, so those aren't checked.", "levels_above_valence_band": {"(+1/0)": {"VASP_eV": 1.03, "dft_eV": 1.05, "difference_as_percent_of_the_gap": 0.8}, "(0/−1)": {"VASP_eV": 1.56, "dft_eV": 1.58, "difference_as_percent_of_the_gap": 0.8}}, "formation_energy_from_the_elements_in_mid_gap": {"VASP_eV": 2.99, "dft_eV": 2.99, "difference_as_percent": -0.2}, "search_by_charge": {"+1": "It found no state more than 0.05 eV lower.", "0": "It found no state more than 0.05 eV lower.", "−1": "It found no state more than 0.05 eV lower."}}, "g0w0": {"method": "Our DFT code ran G₀W₀ from r²SCAN, without spin–orbit coupling, on the host's own cell, with a k-mesh of 4×4×3, and on the defect's closed shells, with the supercell's 48 sites and one k-point. A closed shell's quasiparticle gives the level with the atoms held, and our own code corrects that for the cell's size, taking its charge as a point. VASP's energy of the relaxation that follows is added where an electron leaves, and subtracted where one arrives. A level that takes several electrons at once is the mean of its steps. These levels weren't converged in the cell's size or checked against measurements, and a d or f level can depend strongly on the functional from which G₀W₀ starts.", "host's_gap_eV": 2.04, "levels": {"(0/−1)": {"r²SCAN's_level_as_percent_of_HSE06's_gap": 85, "G₀W₀'s_level_above_its_valence_band_eV": 1.68, "as_percent_of_its_gap": 82, "steps": [{"from_charge": -1, "to_charge": 0, "G₀W₀'s_level_with_the_atoms_held_eV": 1.62, "r²SCAN's_relaxation_energy_eV": 0.06}]}}}}, "HSE06": {"method": {"name": "HSE06 supercell at one k-point, with the atoms relaxed from where r²SCAN left them after a search in PBEsol, and also from where the other hybrid did, and corrected for its size, with r²SCAN's changes of energy in a larger supercell of 96 atoms at four k-points", "program": "Our DFT code, after the semilocal runs in VASP 6.6.1, with our own scripts for the search, the relaxations and the size correction", "known_error": "As it's run here, against 33 measured levels of 4d and 5d metals on a site (21 in Si or Ge), this method was 0.12 eV off on average, or 10% of the gap (32% at worst), and mostly too high, where guessing mid-gap is 26% off. Any that it didn't find in the gap (6) count as at its edge. That passed our mark. The tests of the method as it's run here weren't blind: the calculation, and our rules for which values count, were refined after results on those cases had been seen, though nothing was fitted to them."}, "values": {"host_band_gap_eV": 1.85, "stable_charges": [1, 0, -1], "transition_levels": [{"charges": "+1/0", "above_valence_band_eV": 0.97, "below_conduction_band_eV": 0.88}, {"charges": "0/-1", "above_valence_band_eV": 1.58, "below_conduction_band_eV": 0.27}], "capture_of_a_carrier": {"check_of_the_relaxation_energy": {"method": "r²SCAN in VASP, on its own structures, corrected for each cell's size", "in_the_first_supercell_at_one_k_point_eV": 0.07, "in_96_atoms_with_four_k_points_eV": 0.08}, "charge_before": 0, "captures": "hole", "zero_phonon_line_eV": 0.97, "relaxation_energy_eV": 0.1, "mean_phonon_energy_meV": null, "huang_rhys_factor": null, "classical_barrier_to_nonradiative_capture_eV": null, "emission_peak_if_radiative_eV": 0.87, "emission_width_at_300_K_eV": 0.17}}}, "DD-RSH-CAM": {"method": {"name": "DD-RSH-CAM supercell at one k-point, with the atoms relaxed from where r²SCAN left them after a search in PBEsol, and corrected for its size, with r²SCAN's changes of energy in a larger supercell of 96 atoms at four k-points", "program": "Our DFT code, after the semilocal runs in VASP 6.6.1, with our own scripts for the search, the relaxations and the size correction", "known_error": "As it's run here, against 31 measured levels of 4d and 5d metals on a site (21 in Si or Ge), this method was 0.17 eV off on average, or 13% of the gap (32% at worst), and mostly too high, where guessing mid-gap is 25% off. Any that it didn't find in the gap (6) count as at its edge. That passed our mark. It gave no value for 2 more. The tests of the method as it's run here weren't blind: the calculation, and our rules for which values count, were refined after results on those cases had been seen, though nothing was fitted to them."}, "values": {"host_band_gap_eV": 2.01, "stable_charges": [1, 0, -1], "transition_levels": [{"charges": "+1/0", "above_valence_band_eV": 1.02, "below_conduction_band_eV": 0.99}, {"charges": "0/-1", "above_valence_band_eV": 1.65, "below_conduction_band_eV": 0.36}], "capture_of_a_carrier": {"charge_before": 0, "captures": "hole", "zero_phonon_line_eV": 1.02, "relaxation_energy_eV": 0.25, "mean_phonon_energy_meV": 25, "huang_rhys_factor": 10.2, "classical_barrier_to_nonradiative_capture_eV": 0.58, "emission_peak_if_radiative_eV": 0.77, "emission_width_at_300_K_eV": 0.28}}}}, "formation_energy_from_the_elements_in_mid_gap": {"about": "The guest comes from its element at 0 K, and any atom that it replaces returns to its own, so no compound limits their chemical potentials. The Fermi level is in the middle of HSE06's gap, and each method has its own lowest charge there. The elements have r²SCAN's structures and magnetic orders in each method, but for weak moments and moves worth under 0.05 eV, and any change that r²SCAN found in a larger supercell is added in each. Unless it's noted otherwise, the r²SCAN and rev-vdW-DF2 values are VASP's, shifted by our DFT code's difference from it on single points in r²SCAN. The HSE06 value comes from the same code and supercells as its levels, with no dispersion forces. The rev-vdW-DF2 value comes from single points in VASP on r²SCAN's structures and spins, at each charge within 0.5 eV of the lowest in r²SCAN. HSE06's and rev-vdW-DF2's formation energies haven't been checked against measurements. The charge in mid-gap is +1 in r²SCAN, +1 in HSE06, 0 in rev-vdW-DF2. HSE06's value rests on elemental Mo, and a hybrid is poorly suited to a metal with partly filled d bands.", "r²SCAN": {"program": "VASP, shifted towards our DFT code", "charge": 1, "energy_eV": 2.99}, "HSE06": {"program": "our DFT code", "charge": 1, "energy_eV": 3.11, "by_charge_with_fermi_level_at_valence_band_top_eV": {"+1": 2.19, "0": 3.15, "−1": 4.74}}, "rev-vdW-DF2": {"program": "VASP, shifted towards our DFT code", "charge": 0, "energy_eV": 3.26}, "agreement": {"on_the_sign": "they agree", "spread_eV": 0.27, "spread_as_percent_of_the_mean_size": 9}}, "explaining_quantities": {"about": "These are for the first supercell, and the charges that came out stable, except those whose energy is only an estimate. Each functional relaxes from the last one's structure, and stops once it's predicted to gain under 8 meV more (16 in r²SCAN, after its first step), so distances may be a few hundredths of an Å off its own minimum, or still the last one's. One k-point can split bonds that should be equal, by as much as 6% for a soft centre in a narrow gap, and so a splitting of that size doesn't show a real distortion. A guest's move off its site may be false too. Orbitals are Kohn–Sham ones at the supercell's one k-point, which misses the band edges, and count from that functional's own valence-band top with no correction for the cell's charge, so they aren't transition levels. The nearest atoms needn't all be bonded.", "host_band_edges_on_r²SCAN's_structure_with_the_mean_potentials_aligned": {"r²SCAN": {"valence_band_top_eV": 0.0, "conduction_band_bottom_eV": 1.45}, "HSE06": {"valence_band_top_eV": -0.2, "conduction_band_bottom_eV": 1.65}}, "host_static_permittivity_in_r²SCAN_principal_values": [11.8, 11.8, 11.8], "r²SCAN": {"moments_and_shares": "within VASP's atomic spheres", "nearest_atoms_of_the_replaced_atom_Å": {"As": [2.45, 2.45, 2.46, 2.45]}, "by_charge": {"+1": {"nearest_atoms_Å": {"As": [2.48, 2.48, 2.48, 2.48]}, "guest_off_its_site_Å": 0.03, "largest_move_of_a_host_atom_Å": 0.05, "the_cell's_moment_μB": 2, "moment_on_the_guest_μB": 1.71, "highest_filled_orbital": {"eV": -0.26, "percent_on_the_guest": 28}, "lowest_empty_orbital": {"eV": 1.16, "percent_on_the_guest": 71}}, "0": {"is_settled": false, "nearest_atoms_Å": {"As": [2.46, 2.46, 2.47, 2.47]}, "guest_off_its_site_Å": 0.03, "largest_move_of_a_host_atom_Å": 0.03, "the_cell's_moment_μB": 1, "moment_on_the_guest_μB": 0.87, "highest_filled_orbital": {"eV": 0.86, "percent_on_the_guest": 72}, "lowest_empty_orbital": {"eV": 1.41, "percent_on_the_guest": 74}}, "-1": {"nearest_atoms_Å": {"As": [2.44, 2.44, 2.45, 2.45]}, "guest_off_its_site_Å": 0.01, "largest_move_of_a_host_atom_Å": 0.03, "the_cell's_moment_μB": 0, "highest_filled_orbital": {"eV": 1.11, "percent_on_the_guest": 76}, "lowest_empty_orbital": {"eV": 1.95, "percent_on_the_guest": 45}}}}, "HSE06": {"moments_and_shares": "Hirshfeld's and Voronoi's, in our DFT code", "nearest_atoms_of_the_replaced_atom_Å": {"As": [2.45, 2.45, 2.46, 2.45]}, "by_charge": {"+1": {"nearest_atoms_Å": {"As": [2.46, 2.46, 2.46, 2.46]}, "guest_off_its_site_Å": 0.03, "largest_move_of_a_host_atom_Å": 0.04, "the_cell's_moment_μB": 2, "moment_on_the_guest_μB": 1.72, "highest_filled_orbital": {"eV": -0.34, "percent_on_the_guest": 7}, "lowest_empty_orbital": {"eV": 1.59, "percent_on_the_guest": 37}}, "0": {"nearest_atoms_Å": {"As": [2.45, 2.45, 2.46, 2.46]}, "guest_off_its_site_Å": 0.03, "largest_move_of_a_host_atom_Å": 0.02, "the_cell's_moment_μB": 1, "moment_on_the_guest_μB": 0.86, "highest_filled_orbital": {"eV": 0.6, "percent_on_the_guest": 53}, "lowest_empty_orbital": {"eV": 1.93, "percent_on_the_guest": 47}}, "-1": {"nearest_atoms_Å": {"As": [2.43, 2.44, 2.44, 2.44]}, "guest_off_its_site_Å": 0.02, "largest_move_of_a_host_atom_Å": 0.03, "the_cell's_moment_μB": 0, "highest_filled_orbital": {"eV": 0.91, "percent_on_the_guest": 56}, "lowest_empty_orbital": {"eV": 2.35, "percent_on_the_guest": 22}}}}, "DD-RSH-CAM": {"moments_and_shares": "Hirshfeld's and Voronoi's, in our DFT code", "nearest_atoms_of_the_replaced_atom_Å": {"As": [2.45, 2.45, 2.45, 2.45]}, "by_charge": {"+1": {"nearest_atoms_Å": {"As": [2.46, 2.46, 2.46, 2.46]}, "guest_off_its_site_Å": 0.03, "largest_move_of_a_host_atom_Å": 0.04, "the_cell's_moment_μB": 2, "moment_on_the_guest_μB": 1.81, "highest_filled_orbital": {"eV": -0.34, "percent_on_the_guest": 3}, "lowest_empty_orbital": {"eV": 1.67, "percent_on_the_guest": 36}}, "0": {"nearest_atoms_Å": {"As": [2.5, 2.5, 2.5, 2.5]}, "guest_off_its_site_Å": 0.12, "largest_move_of_a_host_atom_Å": 0.17, "the_cell's_moment_μB": 3, "moment_on_the_guest_μB": 2.42, "highest_filled_orbital": {"eV": 0.65, "percent_on_the_guest": 34}, "lowest_empty_orbital": {"eV": 1.96, "percent_on_the_guest": 37}}, "-1": {"nearest_atoms_Å": {"As": [2.52, 2.52, 2.54, 2.57]}, "guest_off_its_site_Å": 0.09, "largest_move_of_a_host_atom_Å": 0.18, "the_cell's_moment_μB": 4, "moment_on_the_guest_μB": 3.01, "highest_filled_orbital": {"eV": 1.09, "percent_on_the_guest": 38}, "lowest_empty_orbital": {"eV": 2.13, "percent_on_the_guest": 35}}}}}, "structure": {"host": {"relaxed_in": "r²SCAN", "relaxed_by": "our DFT code", "cell": {"a": 4.014, "c": 5.669}, "sites": [["Ga", "1a", 0, 0, 0], ["Al", "1c", 0.5, 0.5, 0.5], ["As", "2g", 0, 0.5, 0.2507]], "starting_structure": "an ordered model of a disordered alloy, made by putting other elements into a structure from the Materials Project or the Crystallography Open Database and relaxing it with the learned potential PET-OMat"}, "defect_in_r²SCAN": {"supercell_vectors_Å": [[-4.014, -8.028, -5.669], [4.014, -8.028, 5.669], [-8.028, 4.014, 5.669]], "the_16_nearest_atoms_from_the_guest_by_charge_Å": {"+1": [["As", 2.01, -0.01, -1.45], ["As", -2.01, 0.0, -1.45], ["As", -0.01, 2.04, 1.41], ["As", 0.0, -2.05, 1.41], ["Ga", 2.04, 2.0, 2.82], ["Ga", 2.04, -2.01, 2.82], ["Al", 4.03, -0.01, 0.0], ["Ga", -2.05, 2.0, 2.83], ["Al", -4.03, -0.01, 0.0], ["Ga", -2.05, -2.01, 2.83], ["Al", 0.01, 4.04, -0.06], ["Al", 0.0, -4.05, -0.06], ["Ga", 1.99, -2.05, -2.88], ["Ga", 2.01, 2.03, -2.88], ["Ga", -2.0, 2.04, -2.89], ["Ga", -2.0, -2.05, -2.89]], "0, not settled": [["As", -2.0, -0.02, -1.43], ["As", 0.01, 2.02, 1.4], ["As", 2.0, -0.01, -1.44], ["As", 0.0, -2.03, 1.4], ["Al", 4.01, -0.01, 0.0], ["Ga", 2.02, 2.01, 2.82], ["Al", -4.01, -0.01, -0.01], ["Ga", -2.01, 2.01, 2.83], ["Al", 0.02, 4.02, -0.05], ["Ga", 2.02, -2.03, 2.82], ["Ga", -2.01, -2.03, 2.83], ["Ga", -1.99, 2.0, -2.87], ["Al", 0.01, -4.03, -0.04], ["Ga", -2.0, -2.03, -2.87], ["Ga", 2.02, 2.0, -2.88], ["Ga", 2.01, -2.03, -2.87]], "-1": [["As", -1.99, -0.01, -1.41], ["As", 0.02, 2.0, 1.41], ["As", 2.0, -0.01, -1.41], ["As", 0.01, -2.01, 1.41], ["Al", 0.02, 4.0, -0.01], ["Al", -4.01, -0.01, -0.01], ["Ga", -1.99, 2.01, 2.84], ["Ga", -2.0, 1.99, -2.85], ["Al", 4.01, 0.0, 0.0], ["Ga", -1.98, -2.02, 2.85], ["Al", 0.0, -4.01, 0.0], ["Ga", 2.01, 2.02, 2.84], ["Ga", -2.0, -2.02, -2.85], ["Ga", 2.03, 1.98, -2.86], ["Ga", 2.0, -2.04, 2.84], ["Ga", 2.02, -2.01, -2.85]]}}}, "notes": {"on all the methods": ["Charges from +3 to −3 were calculated, in a supercell of 48 atoms whose images lie 10.6 Å apart. There, at one mean-value k-point, away from Γ, VASP relaxed 48 defect structures with PBEsol, and then, with r²SCAN, the best at each charge that the defect held. A relaxation stops, often at its first step in the second functional, once it is predicted to gain under 4 meV more in the first or 8 meV in the second (16 after its first step), and that gain is counted. One that runs out of steps may have up to 50 meV left. The size correction (after Kumagai and Oba) uses a static permittivity of 11.8. Of the structures in PBEsol, 16 began from random distortions, at charges of +2, +1, 0 and −1. Where PBEsol left other forms near the best there, the lowest few were relaxed in r²SCAN too. Last, one in PBEsol began from the best structure of a nearby charge. That stage found no clearly lower state that is counted.", "Only the nearest neighbours are listed, so longer bonds may be left out.", "Every value leaves out spin–orbit coupling, which in r²SCAN narrows the host's gap by 0.10 eV (7%).", "The host was relaxed with its symmetry kept. On a coarser k-mesh that both codes took, VASP's gap with the supercell's PAW files differs from our DFT code's in HSE06 by −0.003 eV (−0.2%), and in DD-RSH-CAM by −0.003 eV (−0.2%).", "DD-RSH-CAM's share of exact exchange comes from the electronic permittivity in r²SCAN, and wasn't made self-consistent. Fitted to the screening in the random-phase approximation on r²SCAN's bands, its inverse range is 1.20 Å⁻¹.", "The search can still miss a lower structure. In 91 settled defects of a random sample, twelve further random starting structures at each charge that they held lowered the least energy at some Fermi level by over 0.1 eV in 11, in r²SCAN's first supercell. The median of those falls was 0.4 eV (17% of the gap), and the largest 1.9 eV. Counting unstable charges too, 27 of 424 states fell by over 0.1 eV. This record's values include no such further random structures.", "To scale any error here, 0.1 eV is 5.4% of this crystal's gap in HSE06. The tests and other runs of ours that the methods' notes cite mostly used earlier builds of the programs."], "on r²SCAN": ["Aligned by the mean electrostatic potential, HSE06's valence-band top lies 0.20 eV below r²SCAN's, and its conduction-band bottom 0.19 eV above r²SCAN's, whose gap is 1.45 eV with the supercell's settings. Unless it is said below, a deep level stays put while those edges move, so its depth changes by that edge's shift.", "With r²SCAN, VASP also relaxed the states that are stable or nearly so in a larger supercell, of 96 atoms whose images lie 13.9 Å apart, and corrected them likewise. That changed their energies by +0.10 eV at +1, +0.08 eV at 0 and +0.08 eV at −1. In that cell they and the perfect crystal were last relaxed with four k-points in place of one, which by itself changed their energies by up to 0.07 eV. The results include those changes, while the structures and the relaxation that follows a capture are the first cell's. Any other charge takes the change of the nearest one that was repeated. Counting from the valence-band top, the first cell alone gave (+1/0) at 1.05 eV; (0/−1) at 1.56 eV. A still larger cell might move the formation energy by up to as much again, either way.", "At a charge of +1, with two unpaired electrons and 84% of the atoms' spin on one Mo, it has 4 As at 2.48 Å, where Al had 4 As at 2.45 Å. At a charge of 0, with one unpaired electron and 87% of the atoms' spin on one Mo, it has 4 As at 2.46 Å, where Al had 4 As at 2.45 Å. At a charge of −1, it has 4 As at 2.45 Å, where Al had 4 As at 2.45 Å.", "These energies put the crystal 4 meV per atom above its competing phases of other formulas, which is within the functional's error, so it is taken as level with them, which narrows the chemical potentials' range or fixes them.", "At a charge of 0 the defect can capture a hole from the valence-band top, which frees 1.03 eV. The atoms then move, by 1.0 amu^½ Å in mass-weighted distance, and give 0.07 eV to phonons, so the emission peaks at 0.96 eV. Of that relaxation, 0.04 eV is the correction for the cell's size, mostly for the ions' polarisation beyond it. The motion and its forces are only those within the cell. They relax too little within the cell for the phonons' energy to be told from noise, but by a classical estimate the band is 0.14 eV wide at half its height at 300 K. As it came, that energy is 29 meV, for a Huang–Rhys factor of 2.4, which is only for information. The two states' parabolas cross 3.3 eV up, which is the classical barrier to capture without light. Any error in HSE06's gap passes into these energies. This isn't the light of a transition within Mo's own d or f shells, which wasn't calculated. With so little relaxation the barrier can't be told from noise either. In our tests of an earlier version of this method in GaN, emission peaks were 0.15 to 0.9 eV too low, or 4 to 26% of its gap.", "Where Mo has a partly filled d or f shell, its levels are less sure, since r²SCAN misplaces such a shell. The spin isn't settled, since in the first supercell, with three unpaired electrons the charge of 0 lies only about 0.11 eV higher than with one.", "With the Fermi level at the valence-band top, the formation energy is 9.19 eV at a charge of −3. By these runs that charge is never stable, and in a larger cell the defect may not keep it.", "The chemical potentials rest on energies at 0 K in r²SCAN, by our DFT code, of the elements, the host and any competing phases, each relaxed within its symmetry and searched for lower magnetic states in small cells. Those phases were picked from lists of known and predicted crystals by earlier calculations and learned potentials' estimates, so one may have been missed. Unmeasured cells that seem to be only the host with a little of the guest weren't counted."], "on HSE06": ["Our DFT code then relaxed the perfect cell and eleven of the defect's structures in HSE06, on the same lattice. The perfect cell's atoms hardly moved. The valence-band top and the gap of 1.85 eV are HSE06's by our DFT code for the crystal's own cell, whose atoms were relaxed likewise, but on a k-mesh and with its symmetry kept. That hardly changed the gap.", "At each structure's end our DFT code searched for a lower electronic state, with the net spin free. The atoms were held in that search, so it can miss a state that is lower only once they have moved. For the states that count it found none more than 0.03 eV lower.", "At a charge of 0 the defect was also relaxed from the structure and spin that it has in DD-RSH-CAM, which gave no clearly lower state that it holds tightly. At a charge of −1 the defect was also relaxed from the structure and spin that it has in DD-RSH-CAM, which gave no clearly lower state that it holds tightly.", "With r²SCAN, VASP also relaxed the states that are stable or nearly so in a larger supercell, of 96 atoms whose images lie 13.9 Å apart, and corrected them likewise. That changed their energies by +0.10 eV at +1, +0.08 eV at 0 and +0.08 eV at −1. In that cell they and the perfect crystal were last relaxed with four k-points in place of one, which by itself changed their energies by up to 0.07 eV. HSE06 wasn't run in that cell, and its energies at those charges are given the same changes. Any other charge takes the change of the nearest one that was repeated.", "As the Fermi level rises through the gap, the defect's charge goes from +1 to 0, then −1. (+1/0) lies 0.97 eV above the valence-band top and 0.88 eV below the conduction-band bottom. (0/−1) lies 1.58 eV above the valence-band top and 0.27 eV below the conduction-band bottom.", "Counting from the valence-band top, the study from r²SCAN's energies, in the same gap, has (+1/0) at 1.03 eV; (0/−1) at 1.56 eV.", "At a charge of +1, with two unpaired electrons and 86% of the atoms' spin on one Mo, it has 4 As at 2.46 Å, where Al had 4 As at 2.45 Å. At a charge of 0, with one unpaired electron and 85% of the atoms' spin on one Mo, it has 4 As at 2.45 Å, where Al had 4 As at 2.45 Å. At a charge of −1, it has 4 As at 2.44 Å, where Al had 4 As at 2.45 Å.", "The defect's own relaxation in HSE06 gained 0.01 eV at +3, 0.01 eV at +2, 0.01 eV at +1, 0.00 eV at 0, 0.01 eV at −1, 0.01 eV at −2 and 0.02 eV at −3.", "At a charge of 0 the defect can capture a hole from the valence-band top, which frees 0.97 eV. The atoms then move, by 0.9 amu^½ Å in mass-weighted distance, and give 0.10 eV to phonons, so the emission peaks at 0.87 eV. Of that relaxation, 0.04 eV is the correction for the cell's size, mostly for the ions' polarisation beyond it. The motion and its forces are only those within the cell. They relax too little within the cell for the phonons' energy to be told from noise, but by a classical estimate the band is 0.17 eV wide at half its height at 300 K. As it came, that energy is 29 meV, for a Huang–Rhys factor of 3.5, which is only for information. The two states' parabolas cross 1.9 eV up, which is the classical barrier to capture without light. Any error in HSE06's gap passes into these energies. This isn't the light of a transition within Mo's own d or f shells, which wasn't calculated. With so little relaxation the barrier can't be told from noise either. This hybrid's light, as it's calculated here, wasn't checked against measurement.", "Where Mo has a partly filled d or f shell, its levels are less sure, since its starting structures and spins come from semilocal functionals, and a hybrid too can misplace such a shell."], "on DD-RSH-CAM": ["Our DFT code then relaxed the perfect cell and nine of the defect's structures in DD-RSH-CAM, on the same lattice. The perfect cell's atoms moved by up to 0.01 Å, which gained 0.01 eV, and the defect's structures were given the same moves beforehand. The valence-band top and the gap of 2.01 eV are DD-RSH-CAM's by our DFT code for the crystal's own cell, whose atoms were relaxed likewise, but on a k-mesh and with its symmetry kept. That narrowed the gap by 0.01 eV. DD-RSH-CAM's share of exact exchange falls from 100% at short range to 10% at long range, which is the inverse of the crystal's electronic permittivity, and is half way between at 0.4 Å.", "At each structure's end our DFT code searched for a lower electronic state, with the net spin free. The atoms were held in that search, so it can miss a state that is lower only once they have moved. At a charge of −1 the state that counts is that search's, with four unpaired electrons, and lies 0.22 eV below the state with two unpaired electrons from which the search began, which is part of its gain on relaxing.", "With r²SCAN, VASP also relaxed the states that are stable or nearly so in a larger supercell, of 96 atoms whose images lie 13.9 Å apart, and corrected them likewise. That changed their energies by +0.10 eV at +1, +0.08 eV at 0 and +0.08 eV at −1. In that cell they and the perfect crystal were last relaxed with four k-points in place of one, which by itself changed their energies by up to 0.07 eV. DD-RSH-CAM wasn't run in that cell, and its energies at those charges are given the same changes. Any other charge takes the change of the nearest one that was repeated.", "As the Fermi level rises through the gap, the defect's charge goes from +1 to 0, then −1. (+1/0) lies 1.02 eV above the valence-band top and 0.99 eV below the conduction-band bottom. (0/−1) lies 1.65 eV above the valence-band top and 0.36 eV below the conduction-band bottom.", "Counting from the valence-band top, the study from r²SCAN's energies, in HSE06's gap of 1.8 eV, has (+1/0) at 1.03 eV; (0/−1) at 1.56 eV. That puts (+1/0) 0.81 eV and (0/−1) 0.29 eV below HSE06's conduction-band bottom.", "At a charge of +1, with two unpaired electrons and 89% of the atoms' spin on one Mo, it has 4 As at 2.46 Å, where Al had 4 As at 2.45 Å. At a charge of 0, with three unpaired electrons and 80% of the atoms' spin on one Mo, it has 4 As at 2.50 Å, where Al had 4 As at 2.45 Å. At a charge of −1, with four unpaired electrons and 75% of the atoms' spin on one Mo, it has 4 As at 2.52 to 2.57 Å, where Al had 4 As at 2.45 Å.", "In DD-RSH-CAM some of the charge is in a band at a charge of +2, so that state is left out.", "The defect's own relaxation in DD-RSH-CAM gained 0.02 eV at +3, 0.01 eV at +1, 0.01 eV at 0, 0.22 eV at −1, 0.01 eV at −2 and 0.02 eV at −3.", "At a charge of 0 the defect can capture a hole from the valence-band top, which frees 1.02 eV. The atoms then move, by 3.2 amu^½ Å in mass-weighted distance, and give 0.25 eV to phonons, so the emission peaks at 0.77 eV. Of that relaxation, 0.04 eV is the correction for the cell's size, mostly for the ions' polarisation beyond it. The motion and its forces are only those within the cell. By the forces that set off that motion, the phonons' mean energy is 25 meV, and so the Huang–Rhys factor is 10. That makes the band 0.19 eV wide at half its height in the cold, and 0.28 eV at 300 K. The two states' parabolas cross 0.58 eV up, which is the classical barrier to capture without light. Any error in DD-RSH-CAM's gap passes into these energies. Stiff modes rule the phonons' mean energy, so the Huang–Rhys factor is a lower bound. This isn't the light of a transition within Mo's own d or f shells, which wasn't calculated. This hybrid's light, as it's calculated here, wasn't checked against measurement. This capture's relaxation rests on one k-point in the first supercell, and has no usable check on more. ", "Where Mo has a partly filled d or f shell, its levels are less sure, since its starting structures and spins come from semilocal functionals, and a hybrid too can misplace such a shell."]}, "run_times": ["HSE06 single point, with a search for lower states, in our DFT code, 2 runs (48 atoms): 100 to 134 s each on 8 vCPUs (AMD EPYC).", "HSE06 relaxation, with a search for lower states, in our DFT code, 12 runs (48 atoms): 65 to 1,414 s each on 8 vCPUs (AMD EPYC, Intel Xeon).", "HSE06 band edges of the host in our DFT code (4 atoms): 5 s on 16 vCPUs (AMD EPYC).", "HSE06 relaxation of the host's own cell in our DFT code (4 atoms): 9 s on 8 vCPUs (AMD EPYC).", "HSE06 band edges of the host in our DFT code (4 atoms): 15 s on 8 vCPUs (Intel Xeon).", "DD-RSH-CAM single point, with a search for lower states, in our DFT code, 2 runs (48 atoms): 183 to 292 s each on 8 vCPUs (AMD EPYC).", "DD-RSH-CAM relaxation, with a search for lower states, in our DFT code, 10 runs (48 atoms): 120 to 1,585 s each on 8 vCPUs (AMD EPYC, Intel Xeon).", "DD-RSH-CAM band edges of the host in our DFT code (4 atoms): 6 s on 16 vCPUs (AMD EPYC).", "DD-RSH-CAM relaxation of the host's own cell in our DFT code (4 atoms): 11 s on 8 vCPUs (AMD EPYC).", "DD-RSH-CAM band edges of the host in our DFT code (4 atoms): 22 s on 8 vCPUs (Intel Xeon).", "HSE06 single point of a reference in our DFT code, 2 runs (1 atoms): 11 s each on 8 vCPUs (AMD EPYC).", "r²SCAN single point, with a search for lower states, in our DFT code, 4 runs (48 atoms): 46 to 1,299 s each on 8 vCPUs (AMD EPYC, Intel Xeon).", "r²SCAN single point of a reference in our DFT code, 2 runs (1 atoms): 3 to 4 s each on 8 vCPUs (AMD EPYC).", "G₀W₀ of the host in our DFT code (4 atoms): 11 s on 16 vCPUs (AMD EPYC).", "G₀W₀ of a doped supercell in our DFT code (48 atoms): 48 s on 16 vCPUs (AMD EPYC)."]}